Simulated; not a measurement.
{"formula": "C7H7ClCuNO2", "space_group": "P2_1/c", "property": "relaxed structure and formation energy", "method": {"name": "r²SCAN+rVV10", "program": "dft", "known_error": "On molecular and organic crystals with hydrogen in our tests, none with a Hubbard U, it put 14 formation energies 0.1 eV per atom below their measured enthalpies, and made volumes 5% too small, on average. Its competing phases and elements may have used any of our builds. Put on one zero, their energies agreed within 0.13 meV per atom in nine of ten, but about one magnetic run in fifty ended in another state."}, "notes": ["The hull is built from a list of measured and predicted phases of these elements, in the same method. Most of those were relaxed by a learned potential and then loosely by DFT, which in a few left the potential's cell as it was.", "In our tests the cohesive energies of 22 transition metals missed by 0.4 eV per atom on average, and a compound carries its elements' errors in proportion.", "The formation energy leaves out zero-point energy, which matters with so much hydrogen.", "An organic compound can lie far above the hull and still keep, since its bonds change only over high barriers.", "The groups are judged by their atoms' distances, and leave out bonds to metals.", "A label such as H1 counts that element's sites, in the structure's order.", "The formation energy is relative to N₂ molecules, H₂ molecules, fcc Cu, graphite, O₂ molecules and Cl₂ molecules.", "Our list of phases has no other structure of this formula, so none was compared.", "r²SCAN binds monovalent Cu in halides too weakly against divalent Cu and the metal, by 0.3 to 0.5 eV for each Cu atom in our tests against measurement. So it makes the real CuCl, CuBr and CuI unstable, and halides with less Cu too stable.", "r²SCAN+rVV10 puts Cu's and Ag's filled d levels too high, so such a compound's gap is typically 0.6 to 1.1 eV too narrow, and can close."], "structure": {"cell": {"a": 3.655, "b": 15.549, "c": 13.325, "beta": 97}, "sites": [["N", "4e", 0.2457, 0.1623, 0.1113], ["H", "4e", -0.0047, 0.2555, 0.8267], ["H", "4e", 0.0729, 0.5942, 0.1784], ["H", "4e", 0.136, 0.1186, 0.7426], ["H", "4e", 0.1776, 0.5492, 0.3015], ["H", "4e", 0.2685, 0.0401, 0.2618], ["H", "4e", 0.4242, 0.23, -0.0063], ["H", "4e", 0.4261, 0.5548, 0.0521], ["Cu", "4e", 0.2536, 0.0551, 0.0321], ["C", "4e", 0.0309, 0.0831, 0.2498], ["C", "4e", 0.0912, 0.2439, 0.2529], ["C", "4e", 0.1279, 0.1657, 0.2039], ["C", "4e", 0.1674, 0.18, 0.7063], ["C", "4e", 0.2884, 0.184, 0.6111], ["C", "4e", 0.3262, 0.236, 0.067], ["C", "4e", 0.3755, 0.1041, 0.5601], ["O", "4e", 0.3166, 0.0332, 0.5964], ["O", "4e", 0.4813, 0.6139, 0.025], ["Cl", "4e", 0.3083, 0.5826, 0.5888]], "relaxed_in": "r²SCAN+rVV10", "before_relaxation": {"source": "a measured one from the Crystallography Open Database", "space_group": "P2_1/c", "cell": {"a": 3.811, "b": 15.819, "c": 13.311, "beta": 96.05}, "sites": [["N", "4e", 0.232, 0.1677, 0.113], ["H", "4e", 0.0015, 0.2497, 0.8222], ["H", "4e", 0.0299, 0.6084, 0.1853], ["H", "4e", 0.1689, 0.126, 0.7351], ["H", "4e", 0.186, 0.5592, 0.2851], ["H", "4e", 0.2239, 0.0688, 0.254], ["H", "4e", 0.3801, 0.2373, 0.0037], ["H", "4e", 0.4523, 0.5702, 0.0429], ["Cu", "4e", 0.2413, 0.0625, 0.0285], ["C", "4e", 0.004, 0.0894, 0.2487], ["C", "4e", 0.0775, 0.2481, 0.2541], ["C", "4e", 0.1103, 0.1716, 0.2041], ["C", "4e", 0.1658, 0.1777, 0.7089], ["C", "4e", 0.2891, 0.1812, 0.6143], ["C", "4e", 0.3235, 0.2411, 0.0701], ["C", "4e", 0.3817, 0.1024, 0.5629], ["O", "4e", 0.3214, 0.0331, 0.6006], ["O", "4e", 0.4785, 0.6119, 0.0196], ["Cl", "4e", 0.3061, 0.577, 0.5856]]}}, "values": {"formation_energy_eV_per_atom": -0.342, "energy_above_hull_meV_per_atom": 188, "cohesive_energy_eV_per_atom": 4.88, "band_gap_eV": 1.23, "gap_is_direct": false, "least_direct_gap_eV": 1.3, "density_g_per_cm3": 2.09, "volume_Å3_per_atom": 9.89, "magnetic_order": "none", "covalent_groups_of_non_metals_per_formula_unit": {"C7H7NO2": 1}, "dimensions_of_bonding": 1, "is_polar": false, "nearest_neighbours_Å": {"H–O": 1.02, "H–C": 1.08, "C–O": 1.23, "N–C": 1.34, "C–C": 1.38, "N–Cu": 1.98, "Cu–Cl": 2.27}, "neighbours": {"N": "2 C at 1.34 and 1.36 Å (119° apart) and 1 Cu at 1.98 Å", "H1, H2, H3, H4, H5 and H6": "1 C at 1.08 to 1.10 Å", "H7": "1 O at 1.02 Å, facing 1 O at 1.56 Å (O–H···O 176°)", "Cu": "1 N at 1.98 Å, 3 Cl (1 at 2.27, 1 at 2.44 and 1 at 2.49 Å) and 2 Cu at 2.59 and 2.70 Å [CuNCl₃ tetrahedron, angles 96 to 129°]", "C1": "3 H (2 at 1.09 and 1 at 1.10 Å) and 1 C at 1.48 Å", "C2 and C4": "1 H at 1.08 Å and 2 C at 1.38 to 1.39 Å (C–C–C 118 to 120°)", "C3": "1 N at 1.36 Å and 2 C at 1.39 and 1.48 Å", "C5": "3 C (2 at 1.39 and 1 at 1.47 Å)", "C6": "1 H at 1.08 Å, 1 N at 1.34 Å and 1 C at 1.39 Å (N–C–C 123°)", "C7": "2 O at 1.23 and 1.31 Å (123° apart) and 1 C at 1.47 Å", "O1": "1 C at 1.23 Å", "O2": "1 H at 1.02 Å and 1 C at 1.31 Å", "Cl": "3 Cu (1 at 2.27, 1 at 2.44 and 1 at 2.49 Å)"}, "lowest_mixture_of_other_formulas": [{"formula": "C", "share_of_atoms": 0.355}, {"formula": "NH4Cl", "space_group": "P-43m", "share_of_atoms": 0.316, "formation_energy_eV_per_atom": -0.706, "structure_is_from": "the Materials Project"}, {"formula": "H2O", "space_group": "R-3", "share_of_atoms": 0.237, "formation_energy_eV_per_atom": -1.067, "structure_is_from": "the Materials Project"}, {"formula": "Cu", "share_of_atoms": 0.053}, {"formula": "CO2", "space_group": "Pa-3", "share_of_atoms": 0.04, "formation_energy_eV_per_atom": -1.384, "structure_is_from": "the Materials Project"}], "energy_above_that_mixture_meV_per_atom": 188}, "measured": ["The calculation began from the structure of COD 7009747 (Journal of the Chemical Society, Dalton Transactions, 2000, doi:10.1039/b003306p)."], "notes_on_the_results": {"notes": ["DFT reaches this structure both by itself and after a learned potential has taken the relaxation's first steps. No distortion of lower symmetry was looked for, except any that an order of spins or orbitals brings, so the crystal may be unstable against one.", "Its volume ends 6% smaller than in the measured structure from which it began. The calculation leaves out thermal and zero-point expansion.", "Through its 1 N and 3 Cl, Cu shares edges with 2 Cu, and corners with 2 Cu (Cu–Cl–Cu 96°). That count leaves out C and O.", "The strongest bonds, judged by their lengths, form chains, and the shortest contact between those is H–O at 1.56 Å. Between atoms other than H it is O–O at 2.58 Å.", "No lower state came from starting with parallel or opposed spins.", "The band gap is indirect, from the zone-boundary point k = (0.5, 0, 0) to Γ. The least direct gap lies at the zone-boundary point k = (0.5, 0, 0). Here k is in the reciprocal axes of the conventional cell."]}, "run_times": {"relaxation_and_ground_state": ["The learned potential PET-MAD, first guess at the structure, which DFT may not use (76 atoms): 44 s on 4 vCPUs (AMD EPYC).", "r²SCAN+rVV10 single point, 4 runs (76 atoms): from 9 s (10 k-points, light settings) to 23 s (12 k-points, spin-polarised) on 16 vCPUs (AMD EPYC), summing to 65 s.", "r²SCAN+rVV10 relaxation, 5 runs (76 atoms): from 16 s (16 k-points, 2 steps) to 45 s (12 k-points, 13 steps) on 16 vCPUs (AMD EPYC), summing to 2.4 min.", "r²SCAN+rVV10 single point with band energies, 3 runs (76 atoms, 16 k-points): from 24 s (bands at 21 k-points) to 45 s (bands at 81 k-points) on 16 vCPUs (AMD EPYC), summing to 95 s.", "Together these used 84 vCPU-minutes."]}}